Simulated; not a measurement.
{"fragment": "Ru(cyclo[CH2CHCHCHCHCH])(cymene)", "formula": "RuC16H21", "abbreviations": {"cymene": "p-cymene, C10H14"}, "face": "Ru(10-11)", "about": "Part of a network of reactions for the thermal atomic layer deposition of Ru on itself. The slab was cut from the crystal at rev-vdW-DF2's lattice (a = 2.711, c = 4.276 Å), and is 6.5 Å thick, with its lowest 50% of atoms held. In rev-vdW-DF2 its surface energy is 10% above that of the lowest face that was tried, (0001). In rev-vdW-DF2's tests of this slab with Cl, CO and an adatom, a finer k-mesh than the energies' moved an energy of adsorption by up to 0.02 eV (1.0%), a wider cell (where the site was the same) by 0.008 eV (0.4%), and more held layers by 0.09 eV (4.8%), where the percentages are of those energies' mean size.", "method": "Plane-wave PAW DFT. rev-vdW-DF2 made the structures and vibrations, from starts that learned potentials proposed, and r²SCAN+rVV10, optB88-vdW and RPBE are single points on those structures. optB88-vdW is close kin to rev-vdW-DF2, so their agreement shows little, and RPBE has no dispersion, so it binds large fragments too weakly. A star marks what is adsorbed. Each fragment is alone in its cell on a clean face, where a film that grows is crowded and rough. Energies are electronic, with no zero-point energy unless they say so. The slab is Ru96, with its lowest 48 atoms held, in a cell of 1.59 nm² by 25 Å, with a dipole correction. Its k-mesh is 2×2 shifted for structures and 2×2 shifted for energies, which are extrapolated from a Gaussian smearing of 0.2 eV. Each energy had a search for lower electronic states. rev-vdW-DF2's also tested for a magnet, and the other methods have spin only where it found one. Free molecules and solids were relaxed in rev-vdW-DF2 too, in cells and meshes of their own, and each method has one cutoff for them and the slab. Atoms count as bonded within 1.22 times the sum of their covalent radii plus 0.1 Å, and hollows of different stacking aren't told apart. Wavenumbers are with the slab held still, so by the reduced mass the stretch of a bond to one of its atoms is too low, by up to about half where that atom is much the lighter.", "search": "The learned potential PET-MAD relaxed 112 starts, which were made by docking it at random sites. It then tried 96 changes to the lowest. Another learned potential relaxed 144 more starts. DFT relaxed 5 of the proposed structures. Its state came from none of those searches' starts, but from a second search or a saddle's descent.", "known_errors": ["Against 9 binding energies of H, O and small molecules on Ru, Rh and Ir, derived from measurements, the mean absolute error was 0.33 eV (29% of the mean size) in rev-vdW-DF2, 0.49 (43%) in r²SCAN+rVV10, 0.33 (29%) in optB88-vdW and 0.29 (25%) in RPBE. In rev-vdW-DF2, all of them were too strong. RPBE's error is mostly that of NH₃ and two alkanes, which it binds too weakly or not at all. In rev-vdW-DF2, 7 differences between them of over 0.2 eV (0.61 on average) were 25% off, and 100% had the right sign. So rev-vdW-DF2 missed our pass mark (0.2 eV and 25%, with differences under 50% off and 85% right in sign). Trends between faces are barely tested. No measured case had a halogen, a precursor or a large ligand, or was on Mo or a compound.", "In all 26 whole reactions that were checked against tabulated enthalpies (of metal halides, carbonyls and RuO₄), all four methods put the way from the gaseous precursor to the film too far uphill, by a mean 1.6 to 1.9 eV a molecule (47% to 57% of the mean size). Their spread doesn't show this error, and how it's shared among the steps is unknown.", "A random 75 early fragments were searched again, about three times as hard and from another seed. In rev-vdW-DF2 that found a state over 0.1 eV lower (3% of a mean formation energy) in 6 of them, by at most 0.8 eV. The larger ones among them had had about 50 to 65 starts on PET-MAD, where later ones have 112."], "first_starts_that_became_something_else_on_PET-MAD": {"Ru(cyclo[CCHCH2CHCHCH])(cymene)* + H*": 6, "Ru(cyclo[CH2CHCHCHCHCH])* + cymene*": 3, "RuH(cyclo[CCHCH2CHCHCH])(cymene)*": 3, "Ru(cyclo[C(CH(CH3)2)CHCC(CH3)CHCH])(cyclo[CH2CHCHCHCHCH])* + H*": 2, "others": 9}, "formation_energy_eV": {"reaction": "Ru(solid) + 16 CH4(g) → Ru(cyclo[CH2CHCHCHCHCH])(cymene)* + 21.5 H2(g)", "rev-vdW-DF2": 11.05, "r²SCAN+rVV10": 12.3, "optB88-vdW": 11.33, "RPBE": 17.53, "range": "6.48 eV, 50% of their mean size (1.25 eV without RPBE)", "signs": "agree"}, "in_rev-vdW-DF2": {"bonded": "Ru to 4 Ru; C to 1 Ru (×9); C to 2 Ru (×2); H to 1 Ru", "bonds_to_the_slab_Å": {"Ru1–Ru(s)": [2.44, 2.47, 2.58, 2.6], "C6–Ru(s)": [2.15], "C7–Ru(s)": [2.23], "C9–Ru(s)": [2.25], "C11–Ru(s)": [2.15], "C22–Ru(s)": [2.32], "C24–Ru(s)": [2.32], "C26–Ru(s)": [2.31, 2.45], "C28–Ru(s)": [2.23, 2.3], "H29–Ru(s)": [2.01], "C30–Ru(s)": [2.17], "C35–Ru(s)": [2.17], "C37–Ru(s)": [2.15]}, "own_bonds_Å": {"C2–C6": 1.51, "C6–C7": 1.44, "C7–C9": 1.47, "C9–C11": 1.44, "C11–C12": 1.52, "C12–C14": 1.54, "C12–C18": 1.53, "C11–C22": 1.44, "Ru1–C24": 2.34, "C6–C24": 1.48, "C22–C24": 1.47, "Ru1–H25": 1.92, "C24–H25": 1.17, "C26–C28": 1.48, "C28–H29": 1.14, "C28–C30": 1.45, "C30–C32": 1.51, "Ru1–C35": 2.43, "C32–C35": 1.53, "Ru1–H36": 1.95, "C35–H36": 1.16, "C26–C37": 1.45, "C35–C37": 1.49}, "bader_charge_e": -1.06, "bader_charges_e": {"Ru1": 0.14, "C2": 0.02, "C6": -0.08, "C7": -0.12, "C9": -0.13, "C11": -0.09, "C12": 0.07, "C14": 0.03, "C18": 0.01, "C22": -0.12, "C24": -0.17, "C26": -0.17, "C28": -0.2, "C30": -0.11, "C32": 0.06, "C35": -0.17, "C37": -0.12}, "work_function_eV": {"clean": 5.2, "with_it": 3.94}, "d_band_centre_of_the_bonded_atoms_when_clean_eV": -1.38, "largest_move_of_a_slab_atom_Å": 0.17, "wavenumbers_cm-1": "48 54 78 91 116 126 137 149 168 182 195 203 206 210 225 243 267 296 303 307 315 336 363 370 384 392 427 436 468 478 519 528 545 553 561 643 655 733 756 758 799 815 827 839 843 850 863 879 896 911 918 929 943 958 976 979 996 1014 1016 1046 1070 1080 1080 1097 1122 1126 1161 1173 1204 1207 1214 1223 1231 1256 1273 1277 1296 1309 1326 1343 1345 1349 1352 1364 1393 1405 1409 1413 1420 1425 1431 1444 1452 2210 2300 2495 2559 2760 2811 2879 2880 2927 2934 2934 2964 2976 2980 2998 3003 3008 3012 3012 3022 3048", "poses_and_their_eV_above_it_on_the_structures_mesh": [["Ru to 4 Ru; C to 1 Ru (×9); C to 2 Ru (×2); H to 1 Ru", 0.0], ["Ru to 5 Ru; C to 1 Ru (×8); C to 2 Ru; H to 1 Ru", 0.32], ["Ru to 4 Ru; C to 1 Ru (×7); C to 2 Ru", 0.48], ["Ru to 4 Ru; C to 1 Ru (×7); C to 2 Ru", 0.58], ["Ru to 4 Ru; C to 1 Ru (×7); C to 2 Ru", 0.71]], "structure_Å": "Ru1 0.00 0.00 1.55; C2 1.59 -2.66 3.05; H3 1.75 -3.74 2.91; H4 1.73 -2.43 4.12; H5 0.53 -2.46 2.79; C6 2.54 -1.85 2.21; C7 3.89 -2.29 2.03; H8 4.15 -3.30 2.38; C9 4.99 -1.32 1.98; H10 6.00 -1.72 2.18; C11 4.75 0.07 2.26; C12 5.77 1.01 2.89; H13 5.96 1.86 2.18; C14 5.19 1.66 4.16; H15 4.93 0.89 4.90; H16 5.94 2.34 4.61; H17 4.29 2.26 3.95; C18 7.11 0.35 3.20; H19 7.80 1.09 3.61; H20 7.57 -0.10 2.30; H21 6.99 -0.45 3.96; C22 3.40 0.51 2.03; H23 3.17 1.56 2.22; C24 2.25 -0.41 2.03; H25 1.46 -0.03 2.80; C26 -3.06 3.53 1.68; H27 -4.09 3.65 2.09; C28 -2.21 4.74 1.62; H29 -2.73 5.71 1.94; C30 -0.81 4.65 1.96; H31 -0.34 5.59 2.27; C32 -0.34 3.43 2.72; H33 0.76 3.37 2.73; H34 -0.67 3.52 3.79; C35 -0.94 2.17 2.09; H36 -0.73 1.29 2.82; C37 -2.42 2.25 1.90; H38 -3.03 1.46 2.34; Ru(s) 1.90 0.21 -0.17; Ru(s) 0.13 -1.87 -0.25; Ru(s) -0.07 1.98 0.12; Ru(s) -1.94 -0.29 0.05; Ru(s) 2.75 -2.33 0.12; Ru(s) 4.57 -0.12 0.12; Ru(s) -2.71 2.28 -0.23; Ru(s) -4.79 4.04 0.01; Ru(s) -0.94 4.46 -0.20; Ru(s) -3.05 6.17 0.01"}, "notes_on_the_results": {"doubts": ["It has a ring that lies on the slab, and holds its Ru by only one carbon, so it's well on the way to splitting."]}, "run_times": ["a search for a fragment's poses with the learned potential PET-MAD (134 atoms): 1,847 s on 16 vCPUs (AMD EPYC).", "relaxations with a learned potential, and not DFT (134 atoms): 55 s on one shared H100.", "rev-vdW-DF2 relaxation of a slab, 6 runs (96 to 134 atoms): 107 to 1,825 s each on 16 vCPUs (Intel Xeon).", "rev-vdW-DF2 single point on a slab, with a search for lower electronic states, 3 runs (96 to 134 atoms): 45 to 701 s each on 16 vCPUs (AMD EPYC, Intel Xeon).", "r²SCAN+rVV10 single point on a slab, with a search for lower electronic states, 2 runs (96 to 134 atoms): 422 to 440 s each on 16 vCPUs (AMD EPYC, Intel Xeon).", "optB88-vdW single point on a slab, with a search for lower electronic states, 2 runs (96 to 134 atoms): 58 to 85 s each on 16 vCPUs (AMD EPYC).", "RPBE single point on a slab, with a search for lower electronic states, 2 runs (96 to 134 atoms): 39 to 158 s each on 16 vCPUs (AMD EPYC, Intel Xeon).", "rev-vdW-DF2 force constants of an adsorbate by finite differences in the DFT code, 7 runs (134 atoms): 953 to 2,164 s each on 16 vCPUs (AMD EPYC, Intel Xeon)."]}